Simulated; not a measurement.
{"material": "amorphous SiO₂/largely crystalline HfO₂ with an oxide layer of 50% B and 50% Y", "family": "dipole layers between amorphous silica and largely crystalline hafnia", "design": {"dopant": "B", "codopant": "Y", "share": 50}, "added_cations_1e14_per_cm2": {"B": 3.63, "Y": 3.63}, "method": "Learned potentials made this structure. NEP89 quenched the two films, and PET-MAD relaxed them, and then, with every mass set to 25 u, melted the middle of the stack at 5000 K, held it at 3200 K for 4.5 ps, cooled it to 1400 K in 9 ps and then to 100 K, and relaxed it. r²SCAN at 500 eV (PAW, Γ point, dipole correction) then relaxed it for up to 12 steps, towards 0.12 eV/Å. Atoms tagged 0 stayed where the potentials put them, and those tagged 2 moved as one body. The undoped stacks' and crystalline oxides' values were calculated beforehand in the DFT code, with the same PAW files. A threshold shift is the vacuum step of a blank, which is the same stack with a layer of HfO₂, less this stack's.", "check_against_measurements": "This method missed its check: for six elements, differences between mean shifts were 0.32 V off, where 0.25 was allowed and predicting no change gives 0.44. That supports a large change's direction, and not its size. The other quantities are unchecked. No measured shift was compared for B. Measured with Y alone, in other stacks: −0.14 V for 0.1 nm of its oxide, and −0.22 V for 0.7 nm (Zheng et al., IEEE Transactions on Electron Devices, 2022).", "limits": "There is no silicon channel, gate metal or fixed charge, and the layer was put at the interface by hand. The potentials have no explicit long-range electrostatics. PET-MAD's energies favour large dipoles more than r²SCAN's do, so it probably exaggerates differences between layers. The slab's free faces can set its gap. The melt's height is fixed by an assumed volume for each oxide, which the added thickness mostly repeats.", "note": "This is one small glass. Its step scatters from glass to glass by 0.6 to 1.2 V, depending on the layer, so only the mean of many is a prediction. A state's shares are as the DFT code divides it among the atoms, and another division would give other shares.", "zero_of_the_shifts": "The blank only adds HfO₂ to HfO₂, which should shift nothing, yet its vacuum step lies 0.26 ± 0.05 V from that of the stack with no layer, for an unknown cause. So the zero of these shifts is unsure by about that much, and those from the blank were mostly more negative than the measured ones. This layer's mean shift is negative from the blank and positive from the stack with no layer, so the calculation doesn't show which way it moves a threshold.", "threshold_shift_of_all_cells_V": {"mean": -0.194, "standard_error": 0.08, "cells": 128, "mean_from_the_stack_with_no_layer": 0.071}, "r2SCAN": {"vacuum_step_hafnia_less_silica_eV": -1.333, "slab_gap_eV": 4.243, "highest_filled_state_shares": {"O": 0.93, "Si": 0.02, "Hf": 0.04, "Y": 0.01, "B": 0.0}, "lowest_empty_state_shares": {"O": 0.36, "Si": 0.0, "Hf": 0.63, "Y": 0.0, "B": 0.0}, "threshold_shift_V": -0.444, "largest_force_left_eV_per_angstrom": 0.087, "dopants": {"B": {"effective_coordination_number": 2.92, "oxygen_bond_angstrom": 1.37, "share_of_its_oxygens_on_Si": 0.3, "share_of_its_oxygens_on_Hf": 0.4}, "Y": {"effective_coordination_number": 5.12, "oxygen_bond_angstrom": 2.254, "share_of_its_oxygens_on_Si": 0.5, "share_of_its_oxygens_on_Hf": 0.31}}, "Si_O_Si_bridges": 42, "oxygens_on_one_Si": 12, "O_O_bonds": 0}, "structure_from_the_learned_potentials": {"cell_angstrom": [10.5, 10.5, 29.0], "elements": "O O Si O Si Si Si O O O O Si O O O O O O O Si O Si O Si O Si Si O O Si O Si O O O O O Si O O Si O Si Si O O Si O O O O Si Si O O O Si O Si O O O O O O O O Si O Si Si O O O O O Hf O O Hf Hf Hf O O Hf O O O O O Hf O O Hf Hf Hf Hf O O O O O Hf O Hf O O O Hf O O O O O O O Hf Hf Hf Hf Hf O Hf Hf O O O O O O Hf O O Hf O O O Hf O O Hf O O O Y B B O O Y O Y O Y O B O O B O O O O O", "tags": "10101110010010010110101010010010010000111011101000000100111001110110001011212111111121122221121212111121122121122222111111212111111121111221111111111111111111111111", "positions_angstrom": [[3.36, 1.298, 9.942], [4.858, 1.587, 7.577], [5.032, 6.959, 9.499], [4.294, 5.002, 6.655], [10.256, 2.471, 11.744], [3.011, 1.813, 11.451], [6.354, 9.966, 16.9], [9.667, 4.363, 6.06], [8.791, 8.791, 8.203], [9.706, 0.894, 12.131], [9.619, 6.216, 7.723], [8.195, 3.984, 6.68], [4.255, 6.182, 10.699], [8.882, 0.385, 5.108], [7.023, 5.058, 6.324], [9.395, 3.027, 10.516], [2.601, 3.229, 5.844], [4.225, 2.892, 11.737], [6.682, 3.411, 10.58], [2.325, 1.642, 5.945], [2.15, 6.03, 17.328], [7.65, 1.052, 5.954], [0.285, 9.147, 11.606], [9.894, 7.629, 8.459], [6.2, 9.605, 12.68], [5.708, 5.776, 6.912], [1.197, 8.036, 6.184], [9.85, 6.709, 12.386], [0.794, 8.129, 7.781], [0.125, 5.529, 6.629], [5.916, 8.173, 10.197], [8.999, 10.402, 8.209], [2.305, 1.253, 7.548], [3.94, 8.002, 12.613], [0.942, 1.291, 5.202], [7.701, 0.554, 7.506], [5.988, 5.991, 8.5], [3.509, 1.893, 8.454], [8.175, 9.313, 11.21], [7.205, 7.153, 12.195], [3.364, 6.664, 12.018], [0.524, 9.231, 5.331], [6.736, 8.586, 11.569], [9.556, 10.101, 11.121], [10.022, 3.077, 13.194], [8.339, 3.732, 8.277], [0.369, 7.519, 11.402], [3.242, 3.494, 8.464], [4.696, 9.592, 7.02], [5.389, 7.23, 6.25], [7.774, 2.646, 5.901], [4.857, 0.524, 6.319], [4.173, 8.086, 6.928], [8.337, 5.369, 10.569], [3.883, 7.493, 8.422], [3.593, 0.827, 5.336], [8.12, 3.878, 9.924], [2.947, 0.686, 12.594], [8.395, 6.087, 12.021], [1.544, 5.079, 7.289], [6.196, 0.616, 5.421], [6.55, 1.944, 12.755], [1.39, 2.354, 11.496], [10.15, 7.323, 9.984], [0.556, 6.672, 5.563], [9.526, 0.314, 9.677], [1.832, 6.932, 11.474], [10.387, 0.167, 5.688], [2.803, 8.039, 6.067], [2.924, 4.26, 7.059], [5.829, 3.155, 12.006], [10.269, 0.291, 7.299], [5.063, 2.708, 20.605], [8.495, 1.079, 21.098], [6.116, 4.465, 22.068], [4.836, 10.227, 17.528], [1.841, 6.211, 23.045], [5.076, 6.228, 20.638], [3.006, 0.952, 19.248], [1.571, 6.198, 19.344], [6.775, 6.184, 17.216], [3.344, 1.092, 17.1], [3.819, 4.885, 15.367], [8.536, 7.747, 21.097], [9.526, 0.963, 22.822], [7.597, 2.624, 19.265], [0.501, 0.906, 19.927], [6.114, 0.964, 22.075], [8.312, 2.712, 23.169], [3.17, 7.963, 23.006], [7.004, 6.217, 21.45], [8.905, 7.973, 16.975], [6.276, 10.249, 15.308], [1.841, 9.708, 23.048], [4.1, 7.966, 21.158], [7.004, 2.714, 21.45], [1.494, 2.637, 19.352], [8.31, 6.207, 23.165], [0.669, 4.407, 19.894], [5.921, 4.413, 17.87], [6.291, 8.347, 17.219], [0.552, 8.01, 19.774], [9.528, 4.463, 22.81], [2.855, 0.701, 15.255], [6.886, 2.716, 17.256], [3.166, 0.961, 22.996], [0.089, 2.705, 22.106], [4.776, 6.393, 17.416], [7.004, 9.715, 21.453], [8.486, 4.478, 21.01], [2.581, 6.253, 21.19], [8.309, 9.709, 23.176], [0.088, 6.21, 22.109], [0.088, 9.709, 22.118], [6.113, 7.965, 22.077], [0.801, 4.458, 23.882], [4.116, 4.473, 21.148], [4.092, 0.961, 21.141], [0.004, 9.063, 16.378], [9.205, 4.418, 19.052], [3.95, 4.436, 17.338], [10.033, 2.635, 18.457], [9.526, 7.963, 22.818], [9.082, 7.939, 19.03], [3.168, 4.465, 22.994], [3.104, 7.981, 19.248], [2.039, 9.689, 17.394], [2.606, 9.711, 21.194], [10.09, 9.834, 18.241], [4.894, 2.416, 16.902], [4.032, 8.255, 17.318], [5.074, 9.718, 20.597], [0.801, 0.963, 23.892], [8.99, 0.9, 19.132], [0.445, 2.754, 15.574], [3.744, 8.407, 15.481], [0.909, 7.4, 15.8], [1.84, 2.71, 23.043], [0.8, 7.957, 23.89], [7.574, 6.361, 19.133], [1.549, 9.735, 19.366], [3.209, 4.618, 19.279], [7.747, 2.417, 15.437], [2.588, 2.71, 21.168], [1.171, 1.251, 14.06], [3.178, 4.696, 14.21], [1.256, 3.769, 15.251], [2.224, 3.606, 14.291], [6.785, 5.435, 15.165], [7.694, 0.682, 13.947], [7.896, 9.63, 19.628], [4.276, 9.692, 13.86], [8.09, 5.06, 13.274], [9.108, 4.038, 15.074], [3.21, 5.423, 13.071], [6.768, 5.031, 13.873], [10.124, 6.136, 18.55], [5.831, 4.448, 13.074], [1.309, 6.208, 16.243], [8.292, 4.461, 17.179], [7.39, 0.595, 17.531], [0.802, 5.055, 15.607], [10.082, 10.33, 14.938], [2.386, 2.874, 17.518]]}, "structure_after_r2SCAN": {"cell_angstrom": [10.5, 10.5, 29.0], "elements": "O O Si O Si Si Si O O O O Si O O O O O O O Si O Si O Si O Si Si O O Si O Si O O O O O Si O O Si O Si Si O O Si O O O O Si Si O O O Si O Si O O O O O O O O Si O Si Si O O O O O Hf O O Hf Hf Hf O O Hf O O O O O Hf O O Hf Hf Hf Hf O O O O O Hf O Hf O O O Hf O O O O O O O Hf Hf Hf Hf Hf O Hf Hf O O O O O O Hf O O Hf O O O Hf O O Hf O O O Y B B O O Y O Y O Y O B O O B O O O O O", "tags": "10101110010010010110101010010010010000111011101000000100111001110110001011212111111121122221121212111121122121122222111111212111111121111221111111111111111111111111", "positions_angstrom": [[3.42, 1.217, 9.896], [4.858, 1.587, 7.577], [5.03, 6.936, 9.478], [4.294, 5.002, 6.655], [10.317, 2.45, 11.646], [3.037, 1.741, 11.382], [6.385, 9.818, 16.737], [9.667, 4.363, 6.06], [8.791, 8.791, 8.203], [9.771, 0.88, 12.103], [9.619, 6.216, 7.723], [8.195, 3.984, 6.68], [4.261, 6.093, 10.626], [8.882, 0.385, 5.108], [7.023, 5.058, 6.324], [9.399, 2.957, 10.442], [2.601, 3.229, 5.844], [4.236, 2.821, 11.679], [6.686, 3.406, 10.513], [2.325, 1.642, 5.945], [2.206, 5.896, 17.11], [7.65, 1.052, 5.954], [0.335, 9.124, 11.619], [9.894, 7.629, 8.459], [6.175, 9.557, 12.577], [5.708, 5.776, 6.912], [1.197, 8.036, 6.184], [9.864, 6.696, 12.385], [0.794, 8.129, 7.781], [0.125, 5.529, 6.629], [5.938, 8.14, 10.153], [8.999, 10.402, 8.209], [2.305, 1.253, 7.548], [3.935, 7.87, 12.523], [0.942, 1.291, 5.202], [7.701, 0.554, 7.506], [5.988, 5.991, 8.5], [3.509, 1.893, 8.454], [8.224, 9.284, 11.251], [7.224, 7.102, 12.138], [3.346, 6.543, 11.929], [0.524, 9.231, 5.331], [6.765, 8.536, 11.512], [9.603, 10.07, 11.116], [10.116, 3.135, 13.05], [8.339, 3.732, 8.277], [0.383, 7.492, 11.389], [3.242, 3.494, 8.464], [4.696, 9.592, 7.02], [5.389, 7.23, 6.25], [7.774, 2.646, 5.901], [4.857, 0.524, 6.319], [4.173, 8.086, 6.928], [8.406, 5.337, 10.529], [3.883, 7.493, 8.422], [3.593, 0.827, 5.336], [8.14, 3.854, 9.902], [2.952, 0.578, 12.476], [8.428, 6.05, 11.978], [1.544, 5.079, 7.289], [6.196, 0.616, 5.421], [6.58, 1.864, 12.615], [1.433, 2.288, 11.356], [10.12, 7.351, 9.989], [0.556, 6.672, 5.563], [9.547, 0.279, 9.677], [1.823, 6.851, 11.38], [10.387, 0.167, 5.688], [2.803, 8.039, 6.067], [2.924, 4.26, 7.059], [5.841, 3.086, 11.919], [10.269, 0.291, 7.299], [5.113, 2.539, 20.361], [8.539, 0.907, 20.868], [6.163, 4.298, 21.831], [4.869, 10.073, 17.354], [1.888, 6.044, 22.808], [5.126, 6.063, 20.403], [3.036, 0.781, 19.016], [1.626, 6.043, 19.126], [6.825, 6.061, 17.04], [3.402, 0.95, 16.91], [3.865, 4.708, 15.169], [8.575, 7.602, 20.872], [9.573, 0.795, 22.586], [7.646, 2.466, 19.052], [0.537, 0.741, 19.704], [6.161, 0.797, 21.838], [8.359, 2.545, 22.932], [3.218, 7.796, 22.769], [7.051, 6.05, 21.213], [8.936, 7.768, 16.765], [6.284, 10.105, 15.15], [1.888, 9.541, 22.811], [4.154, 7.801, 20.937], [7.052, 2.546, 21.213], [1.529, 2.481, 19.131], [8.357, 6.039, 22.928], [0.716, 4.248, 19.683], [5.974, 4.269, 17.686], [6.343, 8.204, 17.065], [0.592, 7.85, 19.582], [9.575, 4.296, 22.573], [2.86, 0.515, 15.093], [6.929, 2.579, 17.066], [3.214, 0.793, 22.759], [0.137, 2.537, 21.869], [4.831, 6.244, 17.214], [7.052, 9.547, 21.216], [8.535, 4.307, 20.785], [2.636, 6.082, 20.968], [8.357, 9.541, 22.939], [0.136, 6.043, 21.872], [0.135, 9.541, 21.881], [6.161, 7.797, 21.84], [0.848, 4.29, 23.646], [4.167, 4.306, 20.921], [4.141, 0.793, 20.911], [0.043, 8.861, 16.168], [9.265, 4.27, 18.844], [4.018, 4.291, 17.135], [10.077, 2.48, 18.241], [9.574, 7.796, 22.581], [9.139, 7.781, 18.826], [3.216, 4.297, 22.758], [3.137, 7.808, 19.039], [2.061, 9.488, 17.183], [2.662, 9.547, 20.964], [10.122, 9.649, 18.024], [4.944, 2.268, 16.707], [4.068, 8.096, 17.132], [5.123, 9.551, 20.357], [0.848, 0.796, 23.655], [9.043, 0.738, 18.91], [0.461, 2.562, 15.404], [3.767, 8.232, 15.309], [0.934, 7.203, 15.552], [1.887, 2.542, 22.806], [0.847, 7.79, 23.653], [7.639, 6.182, 18.961], [1.586, 9.569, 19.15], [3.252, 4.461, 19.057], [7.795, 2.292, 15.249], [2.641, 2.54, 20.935], [1.173, 1.063, 13.905], [3.189, 4.508, 14.037], [1.296, 3.562, 15.086], [2.276, 3.391, 14.138], [6.786, 5.365, 15.044], [7.68, 0.557, 13.798], [7.937, 9.469, 19.398], [4.268, 9.574, 13.736], [8.098, 4.981, 13.177], [9.167, 3.921, 14.922], [3.152, 5.261, 12.916], [6.78, 4.947, 13.764], [10.192, 5.981, 18.328], [5.836, 4.368, 12.984], [1.355, 6.03, 16.029], [8.337, 4.323, 16.987], [7.433, 0.452, 17.328], [0.864, 4.854, 15.434], [10.108, 10.138, 14.755], [2.424, 2.721, 17.301]]}, "run_times": ["melt and quench of 2 cells with the learned potential PET-MAD, 64 runs (164 atoms): 2,114 to 5,485 s each on 4 vCPUs (AMD EPYC, Intel Xeon).", "r²SCAN relaxation, 128 runs (164 atoms): 118 to 1,173 s each on 16 vCPUs (AMD EPYC, Intel Xeon).", "HSE06 single point, 4 runs (164 atoms): 602 to 1,145 s each on 16 vCPUs (Intel Xeon)."]}